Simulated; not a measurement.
{"subject": "A step of wet etching: the Si–O bond of Si(OSiH₃)₂(OH)–OSiH₃, attacked in water by H₂PO₄⁻, with 3 further water molecules", "context": "The cluster is a free molecule that stands for one site of SiO₂, with no lattice to hold it. The etchant is met in hot phosphoric acid. Clusters and etchants are crossed systematically, so this needn't be a workable etch, and one step's rate isn't a film's etch rate.", "cluster_smiles": "O[Si:1](O[SiH3])(O[SiH3])[O:2][SiH3]", "etchant_smiles": "[O-:3]P(O)(O)=O", "numbered_atoms": "1 is the centre, 2 leaves it, and 3 or an atom like it attacks. Protons on N, O, S and halogens are free to move, so the names are of the starting forms.", "total_charge": -1, "method": {"search": "A learned potential (OrbMol-v2), with a correction for the solvent that we fitted to DFT, searched at random for the complexes, intermediates and saddles, with protons passing directly or by way of the other molecules. It kept only paths on which the named etchant breaks the named bond, though a water may bind the centre too, and which leave the cluster's other bonds whole. So an attack by another of the molecules, on another bond or on a capping group may be faster. Most of that search ran on a quicker network that we taught to copy the potential, which then refined the lowest. All structures are closed shells, so no path by way of radicals, or of the solid's own electrons and holes, was searched.", "structures_and_vibrations": "B3LYP-D4 in PySCF, in a C-PCM continuum of water with SMD's radii (but at least 2 Å for metals), then converged the lowest candidates, followed each saddle downhill to both its ends by relaxations in short steps, and gave the vibrations, by differences of its forces. Its basis is def2-SVP on H to F, and def2-TZVP on heavier atoms without the main groups' f functions, with diffuse functions on N, chalcogens and halogens. Every structure, vibration and energy here is from DFT or beyond. ", "energies": "Final energies are single points by PySCF, in the def2-TZVPD basis with density fitting, in SMD's continuum of water at 25 °C, with SMD18's radii for Br and I and at least 2 Å for each metal. Elements past Kr have def2's scalar-relativistic core potentials, and there is no other relativity, no spin–orbit coupling and no counterpoise correction. The second continuum is C-PCM, with 1.2 times the van der Waals radii (1.32 Å for H, and at least 2.4 Å for metals) and no surface tensions. The values in a vacuum are on the same structures. There most ions with two or more negative charges don't bind their last electrons, which only the basis holds in. CCSD(T) is a composite estimate of its basis limit in a vacuum, with ωB97M-V's solvation energy added: Hartree–Fock in quadruple zeta, MP2's correlation extrapolated from triple and quadruple zeta (both by PySCF), and Psi4's DLPNO-CCSD(T) less its local MP2 in triple zeta, with its normal cut-offs, but for a tight one on pairs and looser ones on triples. The bases are jun-cc-pV(n+d)Z for H, B to F and Al to Cl, cc-pwCVnZ for the d block, and aug-cc-pwCVnZ less its highest diffuse shell for the heavier p block, with core potentials from Cu on. The d block's outer cores and the heavier p block's d shells are correlated, and other cores are frozen. On 14 small reactions of ours, the local approximation was 0.014 eV (0.6% of their mean size) from canonical CCSD(T) on average, and at most 0.04 eV (3%), and bound every complex a little too weakly.", "charges_and_bond_orders": "Charges, Wiberg's bond orders (both in intrinsic atomic orbitals) and frontier levels are ωB97M-V's in SMD. Atoms are numbered by their lines in that point's own structure, and angles are in degrees.", "free_energies": "A free energy adds to each method's energy the zero-point and thermal terms of a rigid rotor and harmonic oscillator, with Grimme's free-rotor entropy for soft modes, at 1 mol/L. Each state is the lowest arrangement that was found for it, with no symmetry number or entropy of conformers, so values are for one bond. Changes of conformer and of hydrogen bonds, the moves of protons away from an intermediate's centre or within the reactants' and products' complexes, and a metal's uptake of water are all taken to be fast.", "barriers_and_rates": "The barrier is the largest rise in free energy along the path, from the separate reactants, their complex, or any intermediate that is reached before that rise's top. B3LYP-D4, with estimated thermal terms, judges which minima off the path are so reached. But where such a minimum seemed deep enough to raise the barrier, and its way in lay within about 30 kJ/mol of that top, ωB97M-V at 25 °C settles it for all methods. Every method's barrier is along the path that is lowest by ωB97M-V, which needn't be its own lowest. Rates are Eyring's, with no tunnelling or recrossing. The continuum is that of pure water at 25 °C at every temperature, which is a rough stand-in for a hot or concentrated bath, and its own entropy is counted in the energy. Bringing molecules together costs a gas's entropy here, so a barrier from the separate reactants probably grows too fast with temperature, by roughly 15 kJ/mol in 100 K, and these rates give no reliable activation energy."}, "known_errors": "These calculations missed their check against measurements, in every method. On 31 measured rates of molecules in water, ωB97M-V's barriers are 13 kJ/mol (17%) off on average, which is over a hundredfold in rate. It orders 49 of 53 clearly different pairs of molecules' rates rightly, but its differences are about as far off as the measured ones are large. Against 19 etch rates of Si, Ge and their compounds, each taken as one site's barrier, it's 27 kJ/mol (30%) off, and orders only 16 of 21 clear pairs rightly, so it doesn't predict selectivities. Its 22 activation energies are 30 kJ/mol (51%) too low on average. No molecule tested an oxidation, fluoride's attack on Si, or any bond of Si or Ge but Si–O, and nothing tested HfO₂, ZrO₂, a low-k film or any III–V compound but AlN. For Si–O bonds, ωB97M-V's barriers are 13 kJ/mol (19%) too high on average for four methylsiloxanes with H₃O⁺ and OH⁻, but 30 (30%) too low against six etch rates of silica. In our own tests, three new searches in place of the one, with an earlier and less thorough way of following them up, moved 102 barriers by 4 kJ/mol (6%) on average, 13 of them by over 10, and by at most 26. Converging and vibrating the structures again in a triple-zeta basis on every atom moved 21 smaller cases' barriers by 1.2 kJ/mol (1.4%) on average, and by at most 4. The forces leave out the grid's response. Adding it, on a finer grid, moved 34 structures' free energies by 0.3 kJ/mol on average (0.4% of a typical barrier), and by at most 3.", "separate_reactants": {"about": "The zero of every level is the cluster alone at 1 mol/L, and the etchant together with its waters at 1 mol/L, each in the continuum.", "cluster": {"centre": "Si2", "centre's_charge": 1.96, "centre's_neighbours": [{"atoms": "Si2–O7", "group": "O(Si), which leaves", "length_ang": 1.622, "bond_order": 0.72, "charge": -1.02, "hydrogen_bonds_accepted": 0}, {"atoms": "Si2–O1", "group": "OH", "length_ang": 1.63, "bond_order": 0.76, "charge": -0.91, "hydrogen_bonds_accepted": 0, "angle_from_the_leaving_atom": 111}, {"atoms": "Si2–O3", "group": "O(Si)", "length_ang": 1.622, "bond_order": 0.72, "charge": -1.02, "hydrogen_bonds_accepted": 0, "angle_from_the_leaving_atom": 109}, {"atoms": "Si2–O5", "group": "O(Si)", "length_ang": 1.616, "bond_order": 0.73, "charge": -1.02, "hydrogen_bonds_accepted": 0, "angle_from_the_leaving_atom": 110}], "highest_filled_eV": -11.045, "lowest_empty_eV": 0.694}, "etchant_with_its_waters": {"molecules": "H₂PO₄⁻ + 3 H₂O", "highest_filled_eV": -10.132}}, "mechanism": "associative: the centre takes a new group, and the bond breaks afterwards", "lowest_path_found": [{"point": "the reactants' complex", "molecules": "Si₄H₁₀O₄ + H₂PO₄⁻ + 3 H₂O", "free_energy_at_25_C_kJ_per_mol": {"PBE0-D3(BJ)": 6.8, "r²SCAN-D4": 3.3, "LC-ωPBE-D3(BJ)": 7.0, "ωB97M-V in C-PCM": 6.3}, "energy_without_thermal_terms_by_ωB97M-V_kJ_per_mol": -56.3, "centre": "Si2", "centre's_charge": 1.94, "centre's_neighbours": [{"atoms": "Si2–O7", "group": "O(Si), which leaves", "length_ang": 1.619, "bond_order": 0.73, "charge": -1.01, "hydrogen_bonds_accepted": 0}, {"atoms": "Si2–O1", "group": "OH", "length_ang": 1.626, "bond_order": 0.77, "charge": -0.92, "hydrogen_bonds_accepted": 1, "angle_from_the_leaving_atom": 111}, {"atoms": "Si2–O3", "group": "O(Si)", "length_ang": 1.626, "bond_order": 0.72, "charge": -1.02, "hydrogen_bonds_accepted": 0, "angle_from_the_leaving_atom": 109}, {"atoms": "Si2–O5", "group": "O(Si)", "length_ang": 1.623, "bond_order": 0.72, "charge": -1.01, "hydrogen_bonds_accepted": 0, "angle_from_the_leaving_atom": 111}], "imaginary_modes_counted_as_real_per_cm": ["26i"]}, {"point": "saddle 1", "what": "Between the two ends of its descents, Si2–O9 forms.", "unstable_mode_per_cm": "86i", "that_mode_mostly_changes": ["Si2–O9"], "free_energy_at_25_C_kJ_per_mol": {"PBE0-D3(BJ)": 48.9, "r²SCAN-D4": 41.6, "LC-ωPBE-D3(BJ)": 45.9, "ωB97M-V in C-PCM": 34.6}, "energy_without_thermal_terms_by_ωB97M-V_kJ_per_mol": -33.8, "centre": "Si2", "centre's_charge": 1.87, "centre's_neighbours": [{"atoms": "Si2–O7", "group": "O(Si), which leaves", "length_ang": 1.645, "bond_order": 0.69, "charge": -1.01, "hydrogen_bonds_accepted": 0}, {"atoms": "Si2–O1", "group": "OH", "length_ang": 1.635, "bond_order": 0.79, "charge": -0.91, "hydrogen_bonds_accepted": 0, "angle_from_the_leaving_atom": 122}, {"atoms": "Si2–O3", "group": "O(Si)", "length_ang": 1.672, "bond_order": 0.65, "charge": -1.0, "hydrogen_bonds_accepted": 1, "angle_from_the_leaving_atom": 116}, {"atoms": "Si2–O5", "group": "O(Si)", "length_ang": 1.691, "bond_order": 0.61, "charge": -1.03, "hydrogen_bonds_accepted": 0, "angle_from_the_leaving_atom": 97}, {"atoms": "Si2–O9", "group": "O(P)", "length_ang": 2.172, "bond_order": 0.26, "charge": -0.99, "hydrogen_bonds_accepted": 1, "angle_from_the_leaving_atom": 81}]}, {"point": "intermediate 1", "what": "an adduct", "molecules": "Si₄H₁₂PO₈⁻ + 3 H₂O", "free_energy_at_25_C_kJ_per_mol": {"PBE0-D3(BJ)": 34.8, "r²SCAN-D4": 31.5, "LC-ωPBE-D3(BJ)": 32.7, "ωB97M-V in C-PCM": 22.9}, "energy_without_thermal_terms_by_ωB97M-V_kJ_per_mol": -41.6, "centre": "Si2", "centre's_charge": 1.86, "centre's_neighbours": [{"atoms": "Si2–O7", "group": "O(Si), which leaves", "length_ang": 1.665, "bond_order": 0.67, "charge": -1.01, "hydrogen_bonds_accepted": 0}, {"atoms": "Si2–O1", "group": "OH", "length_ang": 1.68, "bond_order": 0.69, "charge": -0.87, "hydrogen_bonds_accepted": 1, "angle_from_the_leaving_atom": 121}, {"atoms": "Si2–O3", "group": "O(Si)", "length_ang": 1.689, "bond_order": 0.64, "charge": -1.0, "hydrogen_bonds_accepted": 1, "angle_from_the_leaving_atom": 119}, {"atoms": "Si2–O5", "group": "O(Si)", "length_ang": 1.743, "bond_order": 0.56, "charge": -1.03, "hydrogen_bonds_accepted": 0, "angle_from_the_leaving_atom": 92}, {"atoms": "Si2–O9", "group": "O(P)", "length_ang": 1.84, "bond_order": 0.46, "charge": -0.98, "hydrogen_bonds_accepted": 0, "angle_from_the_leaving_atom": 88}]}, {"point": "saddle 2", "what": "Between the two ends of its descents, Si2–O7 breaks and H28 moves from O12 to O7.", "unstable_mode_per_cm": "688i", "that_mode_mostly_changes": ["O12–H28", "O7–H28"], "free_energy_at_25_C_kJ_per_mol": {"PBE0-D3(BJ)": 55.9, "r²SCAN-D4": 49.2, "LC-ωPBE-D3(BJ)": 54.7, "ωB97M-V in C-PCM": 53.3}, "energy_without_thermal_terms_by_ωB97M-V_kJ_per_mol": -11.8, "centre": "Si2", "centre's_charge": 1.86, "centre's_neighbours": [{"atoms": "Si2–O7", "group": "OH(Si), which leaves", "length_ang": 1.896, "bond_order": 0.41, "charge": -0.91, "hydrogen_bonds_accepted": 0}, {"atoms": "Si2–O1", "group": "OH", "length_ang": 1.663, "bond_order": 0.72, "charge": -0.89, "hydrogen_bonds_accepted": 1, "angle_from_the_leaving_atom": 89}, {"atoms": "Si2–O3", "group": "O(Si)", "length_ang": 1.713, "bond_order": 0.59, "charge": -1.02, "hydrogen_bonds_accepted": 0, "angle_from_the_leaving_atom": 177}, {"atoms": "Si2–O5", "group": "O(Si)", "length_ang": 1.662, "bond_order": 0.68, "charge": -1.0, "hydrogen_bonds_accepted": 0, "angle_from_the_leaving_atom": 85}, {"atoms": "Si2–O11", "group": "O(P)", "length_ang": 1.705, "bond_order": 0.61, "charge": -0.97, "hydrogen_bonds_accepted": 0, "angle_from_the_leaving_atom": 87}], "other_changing_bonds": [{"atoms": "O7–H28", "length_ang": 1.193, "bond_order": 0.42}, {"atoms": "O12–H28", "length_ang": 1.215, "bond_order": 0.41}]}, {"point": "the products' complex", "molecules": "Si₃H₈PO₇⁻ + SiH₄O + 3 H₂O", "free_energy_at_25_C_kJ_per_mol": {"PBE0-D3(BJ)": 16.5, "r²SCAN-D4": 14.6, "LC-ωPBE-D3(BJ)": 20.6, "ωB97M-V in C-PCM": 20.2}, "energy_without_thermal_terms_by_ωB97M-V_kJ_per_mol": -48.2, "centre": "Si2", "centre's_charge": 1.94, "centre's_neighbours": [{"atoms": "Si2–O7", "group": "OH(Si), which leaves", "length_ang": 3.862, "bond_order": 0, "charge": -0.91, "hydrogen_bonds_accepted": 1}, {"atoms": "Si2–O1", "group": "OH", "length_ang": 1.624, "bond_order": 0.77, "charge": -0.91, "hydrogen_bonds_accepted": 1}, {"atoms": "Si2–O3", "group": "O(Si)", "length_ang": 1.618, "bond_order": 0.74, "charge": -1.01, "hydrogen_bonds_accepted": 0}, {"atoms": "Si2–O5", "group": "O(Si)", "length_ang": 1.615, "bond_order": 0.74, "charge": -1.01, "hydrogen_bonds_accepted": 0}, {"atoms": "Si2–O11", "group": "O(P)", "length_ang": 1.636, "bond_order": 0.69, "charge": -0.98, "hydrogen_bonds_accepted": 0}]}], "barrier": {"at_25_C_kJ_per_mol": {"ωB97M-V": 58.1, "PBE0-D3(BJ)": 55.9, "r²SCAN-D4": 49.2, "LC-ωPBE-D3(BJ)": 54.7, "ωB97M-V in C-PCM": 53.3}, "range_over_the_methods_kJ_per_mol": 8.9, "that_range_as_percent_of_ωB97M-V's_barrier": 15, "by_ωB97M-V_it_runs": "from the separate reactants to saddle 2", "its_parts_by_ωB97M-V_kJ_per_mol": {"energy_in_a_vacuum": -133.1, "the_continuum": 121.3, "zero_point_energy": 4.4, "thermal_enthalpy": -4.9, "minus_T_times_entropy": 70.4}, "the_same_rise_by_the_structures'_B3LYP-D4_kJ_per_mol": 60.8}, "rates": [{"celsius": 25, "barrier_by_ωB97M-V_kJ_per_mol": 58.1, "log10_of_the_rate_per_second_with_1_mol_per_L_of_etchant": {"ωB97M-V": 2.6, "PBE0-D3(BJ)": 3.0, "r²SCAN-D4": 4.2, "LC-ωPBE-D3(BJ)": 3.2, "ωB97M-V in C-PCM": 3.4}, "log10_of_the_dilute_rate_constant_from_the_separate_reactants_by_ωB97M-V_L_per_mol_s": 2.6}, {"celsius": 80, "barrier_by_ωB97M-V_kJ_per_mol": 70.5, "log10_of_the_rate_per_second_with_1_mol_per_L_of_etchant": {"ωB97M-V": 2.4, "PBE0-D3(BJ)": 2.8, "r²SCAN-D4": 3.8, "LC-ωPBE-D3(BJ)": 2.9, "ωB97M-V in C-PCM": 3.1}}, {"celsius": 160, "barrier_by_ωB97M-V_kJ_per_mol": 88.4, "log10_of_the_rate_per_second_with_1_mol_per_L_of_etchant": {"ωB97M-V": 2.3, "PBE0-D3(BJ)": 2.6, "r²SCAN-D4": 3.4, "LC-ωPBE-D3(BJ)": 2.7, "ωB97M-V in C-PCM": 2.9}}], "net_reaction": {"about": "That bond's reaction with the neutral reagent, between separate molecules in the continuum with no explicit water, each at 1 mol/L but for water, which is pure. Against eight measured equilibria, ωB97M-V's net reactions are 28 kJ/mol (109%) too favourable for the four in which HF replaces a borate's OH, and 6 (47%) off on average for the rest.", "smiles": "O=P(O)(O)O + O[Si](O[SiH3])(O[SiH3])O[SiH3] >> O=P(O)(O)O[Si](O)(O[SiH3])O[SiH3] + O[SiH3]", "free_energy_at_25_C_kJ_per_mol": {"ωB97M-V": 7.9, "PBE0-D3(BJ)": 8.6, "r²SCAN-D4": 9.6, "LC-ωPBE-D3(BJ)": 6.5, "CCSD(T)": 9.9, "ωB97M-V in C-PCM": 12.2}, "energy_without_thermal_terms_by_ωB97M-V_kJ_per_mol": -0.2}, "other_saddles_or_held_points": {"about": "These are the structures' own B3LYP-D4 energies, with no thermal terms, above the reactants' complex. None is on the paths above.", "list": [{"between": ["the products' complex", "an adduct"], "is_a_saddle": true, "energy_kJ_per_mol": 50.9, "changing_bonds_ang": ["Si–O 2.16"]}, {"between": ["intermediate 1", "an adduct"], "is_a_saddle": true, "energy_kJ_per_mol": 50.9, "changing_bonds_ang": ["O–H 1.15", "O–H 1.28"]}]}, "starts_in_the_search": 10102, "series": ["Si–OSiH₃, with OH or OSiH₃ on the centre, in which what changes is the number of OSiH₃ groups on the centre", "Si(OSiH₃)₂R–OSiH₃, in which what changes is the group R on the centre", "Si(OH)–OSiH₃, with OSiH₃ or NHSiH₃ on the centre, in which what changes is the number of NHSiH₃ groups on the centre", "M(OSiH₃)₂(OH)–OSiH₃, in which what changes is the element M", "Si(OSiH₃)₂(OH)–OSiH₃ with each etchant"], "structures_ang": {"the separate cluster": ["O -2.136 1.673 -0.412", "Si -0.853 0.694 -0.181", "O -0.679 -0.334 -1.424", "Si -0.400 -1.881 -1.924", "O -1.164 -0.119 1.180", "Si -0.639 -0.753 2.608", "O 0.509 1.562 -0.025", "Si 2.131 1.660 -0.311", "H -2.162 2.243 -1.194", "H -0.120 -2.741 -0.749", "H 0.766 -1.879 -2.837", "H -1.598 -2.378 -2.639", "H -0.802 -2.225 2.562", "H 0.788 -0.408 2.813", "H -1.459 -0.191 3.706", "H 2.403 2.894 -1.083", "H 2.575 0.473 -1.080", "H 2.839 1.712 0.989"], "the reactants' complex": ["O -0.352 -0.225 -2.344", "Si -1.214 0.898 -1.544", "O -1.931 1.840 -2.658", "Si -2.311 3.384 -3.087", "O -0.265 1.864 -0.650", "Si 0.714 2.213 0.621", "O -2.358 0.207 -0.630", "Si -2.906 -0.441 0.779", "O 2.263 -2.003 -0.211", "P 0.734 -2.341 0.131", "O 0.756 -3.516 1.067", "O 0.169 -1.032 0.849", "O -0.063 -2.485 -1.143", "O 2.427 -0.169 -2.158", "O 1.915 -3.233 3.469", "O 1.201 -0.616 3.253", "H -0.277 -1.141 -1.910", "H -3.461 3.863 -2.283", "H -2.672 3.380 -4.522", "H -1.148 4.277 -2.862", "H 1.990 1.469 0.518", "H 0.996 3.668 0.571", "H 0.040 1.892 1.899", "H -4.366 -0.180 0.828", "H -2.268 0.205 1.947", "H -2.686 -1.903 0.802", "H 2.367 -1.297 -0.914", "H 0.562 -0.850 1.754", "H 1.465 -0.037 -2.319", "H 2.751 0.687 -1.838", "H 2.863 -3.414 3.377", "H 1.528 -3.399 2.566", "H 1.978 -0.039 3.204", "H 1.559 -1.524 3.436"], "saddle 1": ["O -1.346 -0.458 -1.488", "Si -1.209 -0.579 0.137", "O -0.378 -1.883 0.773", "Si -1.013 -3.295 1.387", "O -2.762 -1.192 0.407", "Si -4.038 -0.718 1.316", "O -1.339 0.734 1.118", "Si -0.317 1.709 1.969", "O 0.771 0.260 -0.171", "P 2.189 -0.292 -0.254", "O 2.643 -0.652 -1.638", "O 3.199 0.722 0.428", "O 2.276 -1.533 0.742", "O 3.261 2.957 -0.957", "O 0.689 2.516 -1.793", "O 0.673 0.101 -3.318", "H 1.349 -1.841 0.915", "H 0.162 -4.090 1.816", "H -1.879 -3.032 2.558", "H -1.761 -4.042 0.351", "H -5.098 -1.747 1.174", "H -3.682 -0.603 2.754", "H -4.578 0.588 0.857", "H -1.165 2.370 2.994", "H 0.290 2.766 1.130", "H 0.734 0.934 2.666", "H 0.608 1.796 -1.127", "H 3.302 1.580 -0.096", "H 2.358 2.889 -1.362", "H 3.880 2.926 -1.702", "H 0.680 2.012 -2.628", "H -0.570 -0.219 -2.044", "H 1.458 -0.229 -2.807", "H 0.614 -0.456 -4.108"], "intermediate 1": ["O 0.358 -0.427 -1.693", "Si 0.090 -1.088 -0.171", "O 1.405 -1.421 0.835", "Si 2.297 -2.819 0.923", "O 0.107 -2.713 -0.802", "Si -0.997 -3.915 -0.774", "O -1.454 -1.262 0.426", "Si -2.473 -0.321 1.311", "O 0.075 0.639 0.463", "P 1.013 1.577 1.239", "O 1.708 0.724 2.388", "O 2.200 1.987 0.286", "O 0.320 2.750 1.842", "O 1.433 2.021 -2.150", "O -1.713 3.772 0.349", "O -0.674 3.763 -2.181", "H 0.422 -1.106 -2.380", "H 2.964 -3.132 -0.361", "H 1.492 -3.974 1.382", "H 3.338 -2.539 1.944", "H -0.384 -5.103 -1.424", "H -1.389 -4.304 0.606", "H -2.230 -3.565 -1.528", "H -3.680 -1.145 1.568", "H -1.880 0.067 2.613", "H -2.889 0.898 0.574", "H 1.804 -0.203 2.051", "H 1.933 2.061 -0.708", "H 1.007 1.129 -2.096", "H 0.681 2.665 -2.193", "H -0.994 3.403 0.921", "H -2.419 3.109 0.384", "H -0.415 4.677 -2.377", "H -1.057 3.794 -1.267"], "saddle 2": ["O 0.906 -0.513 1.034", "Si 0.498 -0.422 -0.575", "O 2.055 0.111 -1.050", "Si 2.678 1.506 -1.620", "O 0.541 -1.757 -1.565", "Si 1.677 -2.340 -2.608", "O -1.254 -1.004 -0.142", "Si -1.945 -2.460 -0.551", "O -0.708 3.083 0.286", "P -1.385 1.992 -0.642", "O -0.214 1.035 -1.101", "O -2.305 1.104 0.238", "O -2.033 2.670 -1.790", "O -1.830 1.191 3.002", "O 0.792 1.989 2.177", "O -0.754 -1.343 3.045", "H 0.243 -0.902 1.656", "H 2.468 2.640 -0.682", "H 2.105 1.881 -2.939", "H 4.141 1.310 -1.792", "H 1.976 -1.369 -3.688", "H 2.931 -2.704 -1.906", "H 1.094 -3.563 -3.211", "H -1.130 -3.587 -0.048", "H -2.171 -2.594 -2.008", "H -3.264 -2.476 0.131", "H 1.014 1.096 1.813", "H -1.902 -0.036 0.116", "H -2.106 1.214 2.060", "H -0.948 1.610 2.981", "H -0.126 2.717 1.020", "H 1.635 2.422 2.379", "H -1.245 -0.485 3.096", "H -1.434 -2.015 2.885"], "the products' complex": ["O 1.173 -0.262 0.962", "Si 1.081 -0.184 -0.658", "O 2.399 0.606 -1.165", "Si 3.012 2.066 -1.629", "O 1.004 -1.649 -1.334", "Si 1.459 -3.232 -1.237", "O -2.485 -1.360 0.246", "Si -2.602 -2.265 -1.129", "O -0.320 2.920 -0.106", "P -1.247 1.816 -0.787", "O -0.243 0.624 -1.179", "O -2.221 1.249 0.225", "O -1.799 2.392 -2.043", "O -1.661 1.217 2.916", "O 0.898 2.200 2.158", "O -0.742 -1.353 2.359", "H 0.456 -0.740 1.494", "H 3.164 2.943 -0.444", "H 2.105 2.705 -2.611", "H 4.334 1.817 -2.246", "H 2.934 -3.329 -1.351", "H 1.022 -3.799 0.060", "H 0.817 -3.956 -2.355", "H -1.732 -3.454 -0.973", "H -2.187 -1.486 -2.320", "H -4.000 -2.730 -1.324", "H 0.098 2.690 0.774", "H -2.430 -0.357 0.195", "H -1.919 1.275 1.964", "H -0.795 1.668 2.932", "H 1.693 2.702 2.390", "H 1.205 1.316 1.851", "H -1.084 -0.503 2.729", "H -1.384 -1.548 1.637"]}, "run_times": ["search by a learned potential (OrbMol-v2) plus a model of solvation (34 atoms): 818 s on 32 vCPUs (AMD EPYC).", "convergence of saddles, with the descents to their ends, by B3LYP-D4 in C-PCM water, in PySCF, 4 runs (34 atoms): 909 to 1,394 s each on 16 vCPUs (AMD EPYC).", "relaxation of the lowest candidates by B3LYP-D4 in C-PCM water, in PySCF, 3 runs (34 atoms): 774 to 872 s each on 16 vCPUs (AMD EPYC, Intel Xeon).", "vibrations by B3LYP-D4 in C-PCM water, in PySCF, 10 runs (34 atoms): 514 to 882 s each on 32 vCPUs (AMD EPYC).", "search by a learned potential (OrbMol-v2) plus a model of solvation, 3 runs (16 to 20 atoms): 213 to 438 s each on 16 vCPUs (AMD EPYC).", "relaxation of the lowest candidates by B3LYP-D4 in C-PCM water, in PySCF, 2 runs (18 to 20 atoms): 309 to 395 s each on 8 vCPUs (AMD EPYC).", "vibrations by B3LYP-D4 in C-PCM water, in PySCF, 3 runs (16 to 20 atoms): 207 to 582 s each on 16 vCPUs (AMD EPYC).", "relaxation of the lowest candidates by B3LYP-D4 in C-PCM water, in PySCF, 3 runs (6 to 16 atoms): 17 to 199 s each on 4 vCPUs (AMD EPYC).", "search by a learned potential (OrbMol-v2) plus a model of solvation, 2 runs (6 to 8 atoms): 18 to 161 s each on 4 vCPUs (AMD EPYC).", "vibrations by B3LYP-D4 in C-PCM water, in PySCF, 2 runs (6 to 8 atoms): 21 to 79 s each on 4 vCPUs (AMD EPYC).", "def2-TZVPD single points in PySCF, in four functionals in SMD water, and in ωB97M-V also in C-PCM and a vacuum, 5 runs (34 atoms): 973 to 1,230 s each on 8 vCPUs (AMD EPYC).", "def2-TZVPD single points in PySCF, in four functionals in SMD water, and in ωB97M-V also in C-PCM and a vacuum, 5 runs (6 to 20 atoms): 39 to 418 s each on 4 vCPUs (AMD EPYC)."]}